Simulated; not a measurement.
{"formula": "K2LiAlH6", "space_group": "R-3m", "property": "point defect", "of": {"defect": "Mg on Al's site", "site": ["Al", "3a", 0, 0, 0]}, "method": {"name": "HSE06 supercell at one k-point, with the atoms held where r²SCAN left them after a search in PBEsol, and corrected for its size", "program": "VASP 6.6.1, with our DFT code for the band gap and the permittivities, and pydefect 0.10.1 for the correction"}, "notes": ["Charges from +1 to −1 were calculated, in a supercell of 60 atoms whose images lie 9.6 Å apart. There, at one mean-value k-point, away from Γ, VASP relaxed eleven defect structures with PBEsol, and then, with r²SCAN, the best at each charge that the defect held. A relaxation stops, often at its first step in the second functional, once it is predicted to gain under 4 meV more in the first or 8 meV in the second, and that gain is counted. One that runs out of steps may have up to 50 meV left. The size correction (after Kumagai and Oba) uses a static permittivity of 7.5 to 8.3 by axis. Of two sites it is on the one that is lowest at a charge of −1, by 0.40 eV in PBEsol. Its other charges were started only there, and on another site its levels may differ.", "This Mg has no valence electron left to give once the defect's charge is −1, so at +1 the further holes are on the host's atoms. Only the nearest neighbours are listed, so longer bonds may be left out.", "The remaining notes are on the crystal's structure and ground state.", "The gap in r²SCAN is typically 20 to 30% too narrow, by our tests."], "caution": "Some of these results are doubtful; see the notes after them.", "structure": {"cell": {"a": 5.564, "c": 27.142}, "sites": [["K", "6c", 0, 0, 0.127], ["K", "6c", 0, 0, 0.2863], ["Li", "6c", 0, 0, 0.4075], ["Al", "3a", 0, 0, 0], ["Al", "3b", 0, 0, 0.5], ["H", "18h", 0.1445, 0.8555, 0.4608], ["H", "18h", 0.1512, 0.8488, 0.0372]], "relaxed_in": "r²SCAN", "starting_structure": "a calculated one from the Materials Project"}, "values": {"host_band_gap_eV": 3.69, "stable_charges": [1, -1], "transition_levels": [{"charges": "+1/-1", "above_valence_band_eV": 1.4, "below_conduction_band_eV": 2.29}]}, "ground_state": {"method": "r²SCAN", "program": "our DFT code", "energy_above_hull_meV_per_atom": 0, "magnetic_order": "none"}, "notes_on_the_results": {"notes": ["VASP then ran HSE06 on four of the defect's structures and on the perfect cell, with the atoms held. Those are the states that were stable in r²SCAN or might become so, and the hybrid hasn't tested any other charge. The valence-band top is the perfect cell's highest level, moved by r²SCAN's step from its k-point to the true top, and the gap of 3.7 eV is HSE06's by our DFT code.", "As the Fermi level rises through the gap, the defect's charge goes from +1 to −1. (+1/−1) lies 1.40 eV above the valence-band top and 2.29 eV below the conduction-band bottom. It takes more than one electron at once (negative U), and there the charge 0 lies 0.83 eV higher.", "Counting from the valence-band top, the study from r²SCAN's energies, in the same gap, has (+1/−1) at 1.31 eV.", "At a charge of −1, it has 6 H at 1.95 Å, where Al had 6 H at 1.77 Å. At a charge of +1, it has 4 H at 1.80 to 1.85 Å, where Al had 6 H at 1.77 Å (of which 2 H are now 2.59 Å away), and lies 0.3 Å off the site, and 2 H atoms have moved 1.3 Å off their sites, and two H have formed a bond of 0.74 Å.", "HSE06 often makes so wide a gap too narrow, by a few tenths of an eV or, in the widest, by over 2 eV, so levels may lie further from one edge or both than is given, and one just inside the true gap may be missed."], "on_the_method": {"known_error": "Only two deep acceptors' levels were checked, which were 0.06 and 0.13 eV deeper than measured."}}, "run_times": {"this_property": ["Our DFT code, r²SCAN single point (20 atoms, 32 k-points): 5 s on 4 vCPUs (AMD EPYC).", "Our DFT code, HSE06 single point with band energies (20 atoms, 25 k-points, bands at 1 k-point): 47 s on 16 vCPUs (AMD EPYC).", "Our DFT code, r²SCAN single point with band energies (20 atoms, 108 k-points, bands at 4 k-points): 7 s on 4 vCPUs (AMD EPYC).", "Our DFT code, r²SCAN DFPT Γ-point phonons, permittivity and Born charges with their ground state (20 atoms, 32 k-points, further k-points of its own for the field's response): 18 s on 16 vCPUs (AMD EPYC).", "pydefect, finite-size charge corrections, 18 runs: 2 to 3 s each on 4 vCPUs, summing to 43 s.", "Its runs, timed or not, include those on the perfect crystal, and the semilocal search for the defect's structures."]}}